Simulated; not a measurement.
{"formula": "BaTbAgS3", "space_group": "C2/m", "property": "band gap", "method": {"name": "HSE06, without phonons or spin–orbit coupling", "program": "our DFT code", "known_error": "In our tests on 80 compounds of Cu or Ag, HSE06 missed the measured gap by 0.35 eV on average, and was usually too narrow."}, "notes": ["Real 4f levels can lie within the gap, and absorb light below it.", "Coordinates of k are in the reciprocal axes of the conventional cell.", "The remaining notes are on the crystal's structure and ground state.", "A real form can lie above another if it is made at high pressure or temperature. DFT can also misrank two forms, as r²SCAN puts rutile above anatase, and hcp Co above bcc.", "Tb is calculated as trivalent, with its 4f electrons held in the core, so their moment and levels are left out. Its PAW file is pslibrary's, regenerated with an added f projector that was set by agreement with VASP."], "caution": "The crystal's structure or ground state is in some doubt; see the notes after the results.", "values": {"band_gap_eV": 1.81, "gap_type": "indirect", "valence_top_at": "Γ", "conduction_bottom_at": "zone-boundary point k = (1, 0, 0)", "least_direct_gap_eV": 1.86, "least_direct_gap_at": "zone-boundary point k = (1, 0, 0)"}, "structure": {"cell": {"a": 17.476, "b": 4.049, "c": 8.521, "beta": 102.96}, "sites": [["Ag", "4i", 0.0196, 0, 0.7099], ["Ba", "4i", 0.3649, 0, 0.929], ["Tb", "4i", 0.3364, 0, 0.4178], ["S", "2a", 0, 0, 0], ["S", "2d", 0, 0.5, 0.5], ["S", "4i", 0.1736, 0, 0.368], ["S", "4i", 0.1768, 0, 0.8058]], "relaxed_in": "r²SCAN+rVV10", "starting_structure": "a calculated one from the Materials Project"}, "ground_state": {"method": "r²SCAN+rVV10", "program": "our DFT code", "energy_above_hull_meV_per_atom": 21, "band_gap_eV": 1.18, "magnetic_order_without_4f_moments": "none"}, "notes_on_the_results": {"notes": ["The remaining notes are on the crystal's structure and ground state.", "The crystal lies 21 meV per atom above another structure of this formula, one from OQMD in space group Cmcm."]}, "run_times": {"this_property": ["Our DFT code, HSE06 single point with band energies (12 atoms, 64 k-points, bands at 3 k-points): 2.8 min on 16 vCPUs (AMD EPYC)."]}}